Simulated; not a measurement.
{"formula": "MnCoGe", "space_group": "P4/nmm", "property": "optical response and colour of a metal", "method": {"name": "r²SCAN", "program": "dft", "known_error": "In our tests on 21 metals, its reflectance near 633 nm missed the measured one by 4 percentage points in the median, but by 19 to 28 in copper, TiN and AuAl₂, and in an earlier test by 38 in VN."}, "notes": ["The spectrum is that of independent particles, without local fields or spin–orbit coupling. The free electrons' damping isn't calculated, but taken as 0.1 eV. The transitions between bands are smeared by 0.1 eV, and their lifetimes, which would smooth peaks and dips, are left out.", "A reflectance is a flat surface's at normal incidence, and the colour is that of its mirror reflection in daylight. They and ε are means over polarisations. The film is free-standing and has that mean ε, and the sunlight is AM1.5G. The sphere is far smaller than the wavelength, and a value for a range is a mean over photon energy.", "These are the figures of the magnetic order that is given, and can change much with that order. The plasma energy and colour can be far off if the moments are false.", "The lowest plasmon is taken as the first energy at which ε₁ rises through zero with an ε₂ under 2, or under 5 if that zero is sharp. The strongest peak of energy loss can lie far higher. Over 8 eV ε₁ often grazes zero, so the plasmon can be many eV wide, and another zero could have counted. Its energy hasn't been tested against measurement.", "The remaining notes are on the crystal's structure and ground state.", "r²SCAN puts the magnetic metals Cr, Fe and Co too low in energy beside many of their compounds, so one that has been made can seem unstable, most of all where that element is among its competing phases.", "r²SCAN can give a metal moments that are too large, or that the real one lacks, and can choose the wrong order.", "r²SCAN's large moments on Mn made several metals' volumes over 5% too large in our tests."], "caution": "The crystal's structure or ground state is in some doubt; see the notes after the results.", "structure": {"origin_choice": 2, "cell": {"a": 3.738, "c": 5.885}, "sites": [["Mn", "2c", 0.25, 0.25, 0.3144], ["Co", "2a", 0.75, 0.25, 0], ["Ge", "2c", 0.25, 0.25, 0.7561]], "relaxed_in": "r²SCAN", "starting_structure": "a calculated one from the Alexandria database"}, "values": {"unscreened_plasma_energy_of_free_electrons_eV": 2.64, "least_unscreened_plasma_energy_over_polarisations_eV": 1.32, "polarisation_of_plasmon_and_onset": "across c", "lowest_plasmon_eV": 17.47, "interband_onset_eV": null, "reflectance_percent": {"450 nm": 51, "550 nm": 53, "633 nm": 58, "650 nm": 58}, "permittivity_at_633_nm": {"ε1": 0.85, "ε2": 26}, "interband_ε2": {"0.5 eV": 23, "0.75 eV": 26, "1 eV": 36, "1.25 eV": 29, "1.5 eV": 29, "2 eV": 25, "3 eV": 14, "5 eV": 7.5}, "colour_CIELAB": {"L*": 79, "a*": 3, "b*": 3, "C*": 4}, "sunlight_absorbed_by_an_opaque_piece_percent": 45, "daylight_through_a_10_nm_film_percent": 21, "width_of_hyperbolic_range_eV": 0.0, "absorption_of_a_small_sphere_in_water_um2_per_um3": {"400 to 700 nm": 14, "700 to 1350 nm": 3.7}, "mean_interband_ε2_from_800_to_2500_nm": 29}, "ground_state": {"method": "r²SCAN", "program": "dft", "energy_above_hull_meV_per_atom": 45, "magnetic_order": "antiferromagnetic"}, "notes_on_the_results": {"notes": ["The free electrons' plasma energy is 2.64 eV (3.1 across c and 1.3 along c). The plasmon is given for light polarised across c, where the crystal conducts best. That polarisation's ε₁ first rises through zero at 0.50 eV, but with an ε₂ of 26 that is too damped to count as a plasmon. The lowest zero that is sharp, or has little loss, is the plasmon at 17.47 eV.", "Up to 8 eV, the mean ε₂ of the transitions between bands has a local peak of 37 at 1.0 eV. For light polarised across c, the ε₂ of the transitions between bands is already over 1 at 0.3 eV, the lowest energy that is looked at, so no onset is given. A clear window, in which it stays under 1 just above the plasmon, is looked for only where the plasmon lies under 5 eV.", "At 633 nm, by axis, ε is −2.8 + 25i across c and 8.2 + 27i along c. Depending on the polarisation, it reflects 60% across c and 55% along c, a contrast of 5 points.", "The absorption of a small sphere of it in water has no strong, clear peak between 0.5 and 5 eV, but rises to 59 μm² per μm³ by 5 eV. The sphere's plasmon needs ε₁ near −3.5 and a small ε₂.", "From 4.74 eV to 5.73 eV, ε₁ is negative for one polarisation and positive for another, and that is the widest of several such stretches. But to count as hyperbolic it has to be larger in size than ε₂ in both, and no such range is 0.05 eV wide. Within that stretch it comes nearest at 4.91 eV, where ε is −0.92 + 7.4i across c and 1.0 + 7.8i along c.", "The remaining notes are on the crystal's structure and ground state.", "The crystal lies 45 meV per atom above another structure of this formula, one built by analogy with a form of MnRhGe, in space group Ima2.", "Another structure of this formula, one from the Materials Project in space group Pnma, lies 24 meV per atom below the crystal."]}, "run_times": {"this_property": ["r²SCAN single point with independent-particle optics (12 atoms, 588 k-points, 147-point k-mesh for the optics, 186 bands, k·p interpolation between the k-points, spin-polarised): 38 s on 16 vCPUs (AMD EPYC)."]}}